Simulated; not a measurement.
{"fragment": "Mo(NH2)Cl5", "formula": "MoH2NCl5", "face": "β-Mo₂N(001)", "about": "Part of a network of reactions for the thermal atomic layer deposition of Mo2N on itself. The slab was cut from the crystal at rev-vdW-DF2's lattice (a = 4.244, c = 7.987 Å), and is 10.3 Å thick, with its lowest 67% of atoms held and Mo and N outermost. In rev-vdW-DF2 it had the lowest surface energy of 12 endings with the film's own formula, of 8 low-index faces that aren't polar, each in its smallest cell. In rev-vdW-DF2's tests of this slab with Cl, CO and an adatom, a finer k-mesh than the energies' moved an energy of adsorption by up to 0.03 eV (1.3%), a wider cell (where the site was the same) by 0.01 eV (0.4%), and more held layers by 0.01 eV (0.6%), where the percentages are of those energies' mean size. In rev-vdW-DF2 3.5% of the bulk crystal's phonon modes are imaginary, down to 125i cm⁻¹, so it may distort, though this slab didn't. By that functional's static energies this ending would take up more N wherever the film is stable, so a lone fragment here binds to a face that would probably be partly covered. Vibrations are taken on a rigid slab, so by the reduced mass the stretch of a bond to one of its N, other than H's, can be a quarter or more too low. The film is taken to be this form of the crystal, though it may grow in another, or be amorphous.", "method": "Plane-wave PAW DFT. rev-vdW-DF2 made the structures and vibrations, from starts that learned potentials proposed, and r²SCAN+rVV10, optB88-vdW and RPBE are single points on those structures. optB88-vdW is close kin to rev-vdW-DF2, so their agreement shows little, and RPBE has no dispersion, so it binds large fragments too weakly. A star marks what is adsorbed. Each fragment is alone in its cell on a clean face, where a film that grows is crowded and rough. Energies are electronic, with no zero-point energy unless they say so. The slab is Mo72N36, with its lowest 72 atoms held, in a cell of 1.08 nm² by 30 Å, with a dipole correction. Its k-mesh is 2×2 shifted for structures and 3×3 shifted for energies, which are extrapolated from a Gaussian smearing of 0.2 eV. Each energy had a search for lower electronic states. rev-vdW-DF2's also tested for a magnet, and the other methods have spin only where it found one. Free molecules and solids were relaxed in rev-vdW-DF2 too, in cells and meshes of their own, and each method has one cutoff for them and the slab. Atoms count as bonded within 1.22 times the sum of their covalent radii plus 0.1 Å, and hollows of different stacking aren't told apart. Wavenumbers are with the slab held still, so by the reduced mass the stretch of a bond to one of its atoms is too low, by up to about half where that atom is much the lighter.", "search": "The learned potential PET-MAD relaxed 112 starts, which were made by docking it at random sites. It then tried 96 changes to the lowest. Another learned potential relaxed 144 more starts. DFT relaxed 5 of the proposed structures.", "known_errors": ["Against 9 binding energies of H, O and small molecules on Ru, Rh and Ir, derived from measurements, the mean absolute error was 0.33 eV (29% of the mean size) in rev-vdW-DF2, 0.49 (43%) in r²SCAN+rVV10, 0.33 (29%) in optB88-vdW and 0.29 (25%) in RPBE. In rev-vdW-DF2, all of them were too strong. RPBE's error is mostly that of NH₃ and two alkanes, which it binds too weakly or not at all. In rev-vdW-DF2, 7 differences between them of over 0.2 eV (0.61 on average) were 25% off, and 100% had the right sign. So rev-vdW-DF2 missed our pass mark (0.2 eV and 25%, with differences under 50% off and 85% right in sign). Trends between faces are barely tested. No measured case had a halogen, a precursor or a large ligand, or was on Mo or a compound.", "In all 26 whole reactions that were checked against tabulated enthalpies (of metal halides, carbonyls and RuO₄), all four methods put the way from the gaseous precursor to the film too far uphill, by a mean 1.6 to 1.9 eV a molecule (47% to 57% of the mean size). Their spread doesn't show this error, and how it's shared among the steps is unknown.", "A random 75 early fragments were searched again, about three times as hard and from another seed. In rev-vdW-DF2 that found a state over 0.1 eV lower (3% of a mean formation energy) in 6 of them, by at most 0.8 eV. The larger ones among them had had about 50 to 65 starts on PET-MAD, where later ones have 112."], "first_starts_that_became_something_else_on_PET-MAD": {"Mo(NH2)Cl3* + 2 Cl*": 55, "Mo(NH2)Cl4* + Cl*": 27, "Mo(NH2)Cl2* + 3 Cl*": 9, "MoCl3* + NH2* + 2 Cl*": 3, "others": 2}, "formation_energy_eV": {"reaction": "Mo(solid) + 5 HCl(g) + NH3(g) → Mo(NH2)Cl5* + 3 H2(g)", "rev-vdW-DF2": -6.1, "r²SCAN+rVV10": -7.11, "optB88-vdW": -6.61, "RPBE": -3.76, "range": "3.35 eV, 57% of their mean size (1.01 eV without RPBE)", "signs": "agree"}, "in_rev-vdW-DF2": {"bonded": "Mo to 1 Mo; Cl to 1 Mo (×3); N to 1 Mo", "bonds_to_the_slab_Å": {"Mo1–Mo(s)": [3.46], "Cl3–Mo(s)": [2.4], "Cl4–Mo(s)": [2.45], "Cl6–Mo(s)": [2.46], "N7–Mo(s)": [2.11]}, "own_bonds_Å": {"Mo1–Cl2": 2.39, "Mo1–Cl3": 2.59, "Mo1–Cl4": 2.45, "Mo1–Cl5": 2.33, "Mo1–Cl6": 2.56, "Mo1–N7": 2.15, "N7–H8": 1.03, "N7–H9": 1.03}, "bader_charge_e": -1.4, "bader_charges_e": {"Mo1": 1.62, "Cl2": -0.49, "Cl3": -0.56, "Cl4": -0.55, "Cl5": -0.45, "Cl6": -0.56, "N7": -1.17, "H8": 0.37, "H9": 0.39}, "work_function_eV": {"clean": 4.15, "with_it": 5.72}, "d_band_centre_of_the_bonded_atoms_when_clean_eV": -0.3, "moment_of_the_cell_μB": 1.79, "largest_move_of_a_slab_atom_Å": 0.15, "wavenumbers_cm-1": "21 46 65 81 95 110 135 150 156 168 179 196 228 245 253 258 290 293 344 440 513 595 849 882 1493 3304 3384", "poses_and_their_eV_above_it_on_the_structures_mesh": [["Mo to 1 Mo; Cl to 1 Mo (×3); N to 1 Mo", 0.0], ["Cl to 1 Mo (×4)", 0.19], ["Mo to 1 Mo; Cl to 1 Mo (×4)", 0.36], ["Mo to 1 Mo; Cl to 1 Mo (×3); N to 2 Mo", 0.42]], "structure_Å": "Mo1 0.00 0.00 2.71; Cl2 1.78 -0.28 4.29; Cl3 -1.87 1.71 2.18; Cl4 1.46 1.88 2.12; Cl5 -1.21 0.12 4.70; Cl6 -1.85 -1.69 2.17; N7 1.15 -1.63 1.92; H8 0.70 -2.50 2.24; H9 2.06 -1.59 2.39; Mo(s) 1.17 -1.48 -0.18; Mo(s) -1.80 1.48 -0.21; Mo(s) 1.22 1.51 -0.29; Mo(s) -1.81 -1.54 -0.29"}, "doubts": ["Some of these results are doubtful; see the notes after them."], "notes_on_the_results": {"doubts": ["It has a moment in r²SCAN+rVV10 that differs from rev-vdW-DF2's by over 2 μB, so that energy may include the slab's own magnetism."]}, "run_times": ["a search for a fragment's poses with the learned potential PET-MAD (117 atoms): 1,323 s on 16 vCPUs (AMD EPYC).", "relaxations with a learned potential, and not DFT (117 atoms): 31 s on one shared H100.", "rev-vdW-DF2 relaxation of a slab, 6 runs (108 to 117 atoms): 56 to 655 s each on 16 vCPUs (AMD EPYC, Intel Xeon).", "rev-vdW-DF2 single point on a slab, with a search for lower electronic states, 2 runs (108 atoms): 44 to 733 s each on 16 vCPUs (AMD EPYC, Intel Xeon).", "r²SCAN+rVV10 single point on a slab, with a search for lower electronic states (108 atoms): 206 s on 16 vCPUs (AMD EPYC).", "optB88-vdW single point on a slab, with a search for lower electronic states (108 atoms): 107 s on 16 vCPUs (Intel Xeon).", "RPBE single point on a slab, with a search for lower electronic states (108 atoms): 61 s on 16 vCPUs (AMD EPYC).", "rev-vdW-DF2 single point on a slab, with a search for lower electronic states (117 atoms): 813 s on 32 vCPUs (Intel Xeon).", "rev-vdW-DF2 force constants of an adsorbate by finite differences in the DFT code, 2 runs (117 atoms): 1,235 to 2,108 s each on 16 vCPUs (Intel Xeon).", "r²SCAN+rVV10 single point on a slab, with a search for lower electronic states (117 atoms): 1,013 s on 32 vCPUs (Intel Xeon).", "optB88-vdW single point on a slab, with a search for lower electronic states (117 atoms): 339 s on 32 vCPUs (Intel Xeon).", "RPBE single point on a slab, with a search for lower electronic states (117 atoms): 590 s on 32 vCPUs (Intel Xeon)."]}